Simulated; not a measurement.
{"material": "amorphous Ge₄₀Sb₈Te₅₂", "family": "selector and phase-change alloys", "design": {"base": "Te", "second": "Ge", "second_percent": 40, "third": "Sb", "third_percent": 8, "fourth": null, "fourth_percent": 0}, "nominal_atomic_percent": {"Ge": 40.0, "Sb": 8.0, "Te": 52.0}, "method": "A learned potential (a NEP) cooled 6 melts of about 100 atoms (starting temperature 1200 K) at 0.7 K/ps, under 0.3 GPa, and another, PET-MAD, annealed them. r²SCAN+rVV10 then relaxed each glass's atoms and volume at 0 K. The melts were cooled under a load, which was chosen to bring six trial glasses near their measured densities. So fast a quench leaves more disorder than a real glass has, and the composition may really crystallise or unmix. The cells were relaxed in r²SCAN+rVV10 at one k-point, without spin, first by VASP and then more tightly by our DFT code, which moved a cell's atoms by up to 1.63 Å. The density, the neighbours, the spectrum and HSE06's levels are our DFT code's, of the cells as it left them. The moduli, the formation energy and any dielectric constant are VASP's, of the cells as VASP had left them. A cell counts as relaxed if no force is over 0.15 eV/Å. A learned potential proposes how the ions follow a strain or a field, and directions in which it slides are pinned. That can leave one cell's modulus a fifth too high. The moduli are Voigt's averages, an upper bound. Neighbours are counted within 0.4 Å of the sum of their covalent radii but not across four-membered rings, and their means are over the atoms. The mean bond length averages each kind of bond's median. The formation energy is from the elements' crystals and molecules, whose runs had their own cutoff and k-meshes, with no correction. The electrons' responses are plain r²SCAN's. The spectrum is our DFT code's, of independent electrons on a 2×2×2 mesh, with the empty bands raised by HSE06's shift. Tauc's line is fitted where α is 100,000 to 400,000 per cm. The index is at 1550 nm, from that spectrum alone. The index leaves out the defects' absorption, below the Tauc gap or under 0.25 eV in r²SCAN. A nearly gapless cell's index can be a fifth from the others'. The gap between a cell's HSE06 levels is left out where its gap at Γ in r²SCAN+rVV10 is under 0.25 eV, as such a cell may have a lower state with spin. In plain r²SCAN the mean gap of the cells whose HSE06 gaps are given is 0.41 eV at Γ, but 0.18 eV on the spectrum's mesh, so a gap at Γ can overstate a cell's band gap.", "check_against_measurements": {"summary": "Against measurements on chalcogenide films and glasses, this method's mean error, and its root-mean-square error in a change, were: density 3% low and 4% (32 cases, and 1 with no value); Young's modulus 14% low and 20% (32 cases); index 7% high and 11% (18 cases); dielectric constant κ 4% high and 24% (8 cases, and 2 with no value); Tauc gap 22% low and 29% (27 cases). Over amorphous materials of all sorts, they were 1% high and 2% for 50 bond lengths, and 1% high and 13% for 53 coordination numbers. Between like materials the Tauc gap did no better than predicting no change. There were too few cases to judge dielectric constant κ. No formation energy or thermal conductivity was compared. The check didn't have our DFT code's relaxation, spectra and levels, so the errors with those are untested.", "properties": {"density": {"bar": "met", "least_change_taken_as_resolved": "10%"}, "Young's modulus": {"bar": "missed, with an error in a change of 20%, against a bar of 13% and 44% for predicting no change", "least_change_taken_as_resolved": "22%"}, "refractive index": {"bar": "missed, with an error in a change of 11%, against a bar of 3.5% and 22% for predicting no change", "least_change_taken_as_resolved": "13%"}, "mean bond length": {"bar": "missed, with an error in a change of 2.7% among films, against a bar of 2% and 22% for predicting no change", "least_change_taken_as_resolved": "4%"}, "mean coordination number": {"bar": "missed, with an error in a change of 13% (15% among films), against a bar of 10% and 69% for predicting no change", "least_change_taken_as_resolved": "17%"}}, "failed": {"Tauc gap, between like materials": "an error in a change of 29%, against a bar of 9% and 24% for predicting no change"}}, "density_g_per_cm3": {"mean": 5.602, "standard_error": 0.031, "cells": 6}, "youngs_modulus_gpa": null, "refractive_index": {"mean": 4.749, "standard_error": 0.08, "cells": 6}, "tauc_gap_ev": {"mean": 0.513, "standard_error": 0.052, "cells": 6}, "mean_coordination": {"mean": 2.9, "standard_error": 0.015, "cells": 6}, "mean_bond_length_angstrom": {"mean": 2.738, "standard_error": 0.008, "cells": 6}, "formation_energy_ev_per_atom": {"mean": 0.054, "standard_error": 0.002, "cells": 6}, "reuss_lower_bound_on_youngs_modulus_gpa": null, "neighbours": {"Ge": {"Ge": {"number": 0.692, "median_distance_angstrom": 2.56}, "Sb": {"number": 0.079, "median_distance_angstrom": 2.708}, "Te": {"number": 2.667, "median_distance_angstrom": 2.732}}, "Sb": {"Ge": {"number": 0.396, "median_distance_angstrom": 2.708}, "Sb": {"number": 0.167, "median_distance_angstrom": 2.968}, "Te": {"number": 2.583, "median_distance_angstrom": 2.885}}, "Te": {"Ge": {"number": 2.051, "median_distance_angstrom": 2.732}, "Sb": {"number": 0.397, "median_distance_angstrom": 2.885}}}, "spectrum": {"note": "Near and below the gap it includes the defect states that so fast a quench leaves. There one cell's transition can dominate, and so coarse a mesh can exaggerate it. Points that those lowest transitions dominate are left out.", "photon_energy_ev": [1.0, 1.5, 2.0, 2.5, 3.0, 3.5], "epsilon_2": [8.793, 13.8, 17.024, 18.762, 18.71, 17.132]}, "each_cells_hse06_gap_between_levels_at_gamma_ev": [0.622, 0.593, 0.436, null, 0.591, 0.757], "hse06_shift_of_the_spectrum_ev": 0.246, "each_cells_refractive_index": [4.852, 4.915, 4.584, 4.996, 4.537, 4.635], "notes_on_the_results": {"why_null": "Values of youngs_modulus_gpa and reuss_lower_bound_on_youngs_modulus_gpa that aren't known to be sound are left out.", "remarks": ["Cell 1 gave no response to a field. As VASP had left it, its gap in r²SCAN is under 0.25 eV, which is too narrow for a finite field.", "Cell 2 gave no response to a field. As VASP had left it, its gap in r²SCAN is under 0.25 eV on the spectrum's finer mesh, which is too narrow for a finite field, and its response is left out.", "Cell 3 gave no response to a field. As VASP had left it, its gap in r²SCAN is under 0.25 eV, which is too narrow for a finite field.", "Cell 4 gave no response to a field. As VASP had left it, its gap in r²SCAN is under 0.25 eV, which is too narrow for a finite field.", "HSE06's highest filled and lowest empty levels at Γ may be a defect's.", "HSE06's shift is how much further apart it puts the six levels on each side of the gap, on average, than r²SCAN does.", "Tauc's line is fitted to the cells' mean r²SCAN spectrum of independent electrons, raised by HSE06's shift, where α is 100,000 to 400,000 cm⁻¹.", "The cells that have a spectrum have a mean density of 5.602 g/cm³.", "These cells' mean spectrum absorbs at the index's wavelength (α is about 70,000 cm⁻¹), so that figure is the real part."]}, "run_times": ["melt and quench on a learned NEP in LAMMPS, and an anneal on PET-MAD-S 1.6, 6 runs (100 atoms): 736 to 927 s each on 4 vCPUs (AMD EPYC, Intel Xeon).", "r²SCAN+rVV10 relaxation in our DFT code, 6 runs (100 atoms): 82 to 275 s each on 8 vCPUs (AMD EPYC).", "r²SCAN optical spectrum and HSE06 levels in our DFT code, 6 runs (100 atoms): 103 to 269 s each on 16 vCPUs (AMD EPYC, Intel Xeon)."]}